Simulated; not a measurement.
{"formula": "GaAs", "space_group": "P6_3mc", "property": "Pockels effect", "method": {"name": "r²SCAN perturbation theory for χ⁽²⁾, the Raman tensors, the Born charges and the vibrations at Γ, in a clamped cell at 0 K and at low optical frequency", "program": "The DFT code, with our own scripts for combining those by Veithen, Gonze and Ghosez's formula", "known_error": "In our tests on three crystals whose gaps in r²SCAN are under 1.5 eV, CdSe's r was 0.9 times the measured one, GaAs's 1.4 times, and CuCl's had the wrong sign."}, "notes": ["r is in Voigt's notation, with x along a and z along c. Symmetry gives the entries that aren't listed, and all change sign in the inverted crystal.", "Each largest value is over all polarisations of the light and directions of the field. The field's sense, which isn't given, is the one that makes r positive, and its parts' signs follow that.", "A field E changes the refractive index n by −n³rE/2."], "caution": "Some of these results are doubtful; see the notes after them.", "values": {"largest_r_pm_per_V": 2.74, "largest_n3r_pm_per_V": 105, "largest_n3r_over_the_permittivity_along_the_field_pm_per_V": 7.82, "of_the_largest_r": {"light_polarised": "along c", "field": "along c", "electrons_part_pm_per_V": 3.7, "ions_part_pm_per_V": -0.96, "clamped_permittivity_along_the_field": 13.4, "vibrations_that_give_most": [{"frequency_cm-1": 264, "part_pm_per_V": -0.96, "kinetic_energy": "52% on Ga and 48% on As"}]}, "r_pm_per_V": {"r33": -2.74, "r51": 0.85, "r13": 0.84}, "electrons_parts_pm_per_V": {"r33": -3.7, "r51": 1.12, "r13": 1.17}, "ions_parts_pm_per_V": {"r33": 0.96, "r51": -0.27, "r13": -0.33}, "refractive_indices_for_light_polarised": {"across c": 3.309, "along c": 3.369}}, "measured": ["Measured on GaAs (zincblende, F-43m): refractive index 3.3 (300 K).", "Measured on GaAs (F-43m): refractive index 3.6 (at 1-2 THz).", "Measured on GaAs (F-43m): refractive index 3.4 (infrared).", "Measured on GaAs (F-43m): refractive index 3.3 (298 K).", "Measured on GaAs (F-43m): refractive index 3.65 (at 700 nm, 300 K)."], "structure": {"cell": {"a": 3.994, "c": 6.587}, "sites": [["Ga", "2b", "1/3", "2/3", 0], ["As", "2b", "1/3", "2/3", 0.3739]], "relaxed_in": "r²SCAN", "starting_structure": "a calculated one from the Open Quantum Materials Database"}, "ground_state": {"method": "r²SCAN", "program": "dft", "energy_above_hull_meV_per_atom": 11, "magnetic_order": "none"}, "notes_on_the_results": {"notes": ["The electrons' response keeps r²SCAN's own gap, which is about 1.0 eV on its k-mesh, though a mesh can miss the band edges. The cell is clamped, as above its acoustic resonances, so the part that a piezoelectric strain adds is left out.", "The product n³r is largest for about the same light and field as r.", "The ratio of n³r to the clamped permittivity along the field is largest for about the same light and field as r.", "The k-points, the basis and the real-space grids leave an error of up to about 18% of the largest entry of χ⁽²⁾ or of the Raman tensors. That is the program's own bound, whose part from the k-points was 2 to 25 times the true error in our tests.", "The remaining notes are on the crystal's structure and ground state.", "The crystal lies 11 meV per atom above another structure of this formula, a measured one (COD 9008845) in space group F-43m.", "At its size, the gap in r²SCAN is typically 20 to 40% too narrow, by our tests, and can be under half the real one."]}, "run_times": {"this_property": ["r²SCAN DFPT Raman tensors and χ⁽²⁾ with their ground state, 2 runs (4 atoms, 3,240-point k-mesh for the field's response in a reduced basis): 12 min (144 k-points) and 14 min (320 k-points) on 16 vCPUs (AMD EPYC).", "r²SCAN DFPT Γ-point phonons, permittivity and Born charges with their ground state (4 atoms, 320 k-points, 3,240-point k-mesh for the field's response in a reduced basis): 5.6 min on 4 vCPUs (AMD EPYC).", "Together these used 7.2 vCPU-hours."]}}